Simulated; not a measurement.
{"formula": "K2TcBr2Cl4", "space_group": "C2/m", "property": "electric field gradients and quadrupole couplings", "method": {"name": "r²SCAN+rVV10", "program": "dft", "known_error": "In our tests on 74 crystals, none a known magnet or with a U, 83 quadrupole couplings lay typically 10% from the measured ones, but small ones can be far off, and in four salts with nearly degenerate d orbitals Fe's Mössbauer splittings were mostly 1.6 to 3 times too large."}, "notes": ["The gradients are for atoms at rest. Vzz is the tensor's principal value of largest size. A coupling is the size of eQVzz/h, for the isotope's tabulated quadrupole moment Q (Stone, IAEA, INDC(NDS)-0833, 2021).", "The gradients are those of the magnetic state, whose order, uneven filling of the orbitals or slight distortion can give a site a gradient or an asymmetry that the structure's symmetry forbids. Where it makes a site's atoms differ, the largest is given. An NQR line leaves out the hyperfine field of that order, which would split it.", "The remaining notes are on the crystal's structure and ground state.", "Without a U, the gap in r²SCAN+rVV10 of a compound with moments on an open d shell can be several times too narrow.", "r²SCAN+rVV10 can choose the wrong magnetic order, or give one to a crystal that really has none."], "structure": {"cell": {"a": 12.215, "b": 6.951, "c": 7.034, "beta": 124.98}, "sites": [["K", "4i", 0.2491, 0, 0.7685], ["Tc", "2a", 0, 0, 0], ["Br", "4i", 0.2493, 0, 0.2958], ["Cl", "8j", 0.0228, 0.2394, 0.7871]], "relaxed_in": "r²SCAN+rVV10", "starting_structure": "a calculated one from the Alexandria database"}, "values": {"sites": {"K": {"Vzz_1e21_V_per_m2": 0.25, "asymmetry": 0.29, "isotope": "39K", "quadrupole_coupling_size_MHz": 0.367, "highest_NQR_line_MHz": 0.186}, "Tc": {"Vzz_1e21_V_per_m2": 2.76, "asymmetry": 0.03, "isotope": "99Tc", "quadrupole_coupling_size_MHz": 8.62, "highest_NQR_line_MHz": 1.44}, "Br": {"Vzz_1e21_V_per_m2": 30.7, "asymmetry": 0.02, "isotope": "79Br", "quadrupole_coupling_size_MHz": 229, "highest_NQR_line_MHz": 115}, "Cl": {"Vzz_1e21_V_per_m2": 13.9, "asymmetry": 0.01, "Vzz_axis": "towards a neighbouring Tc", "isotope": "35Cl", "quadrupole_coupling_size_MHz": 27.5, "highest_NQR_line_MHz": 13.7}}}, "ground_state": {"method": "r²SCAN+rVV10", "program": "dft", "energy_above_hull_meV_per_atom": 4, "magnetic_order": "antiferromagnetic"}, "notes_on_the_results": {"notes": ["Among the atoms of Cl, Vzz lies along 2 different directions.", "By Löwdin's projections, Cl's p orbital along the axis of Vzz holds 1.66 electrons, and the two across it 1.92 each on average. These counts move charge from anions to cations, so they compare only between sites with like neighbours, and to about 0.03 electron. In our tests such counts followed large changes of a gradient, but not always those of about 10%."]}, "run_times": {"this_property": ["r²SCAN+rVV10 single point with electric field gradients (18 atoms, 90 k-points, spin-polarised): 29 s on 16 vCPUs (Intel Xeon).", "r²SCAN+rVV10 single point (18 atoms, 90 k-points, spin-polarised): 65 s on 16 vCPUs (Intel Xeon).", "Together these used 25 vCPU-minutes."]}}